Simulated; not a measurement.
{"material": "amorphous Be₀.₆Sr₀.₄O₁ on monolayer MoTe₂", "family": "amorphous insulators on monolayer channels", "design": {"channel": "MoTe2", "host": "Be", "guest": "Sr", "share": 0.4, "nitrogen": 0}, "what": "one periodic stack of amorphous Be₀.₆Sr₀.₄O₁ and monolayer MoTe₂, with two interfaces", "formula": "Be51Mo12Sr34H8O89Te24", "method": "A stack is periodic, with one perfect trigonal prismatic sheet of 12 formula units between the two faces of a film of the insulator. The film was melted and quenched alone by the learned potential PET-MAD, with every mass set to 25 u, and four hydrogens on each face, which extra anions balance (two H₂O in an oxide). Restraints kept it within 21 Å, the anions apart, and each hydrogen on an anion near its face. That potential, with D3's dispersion, laid the sheet on the film and set the stack's height. Then r²SCAN+rVV10 relaxed its atoms for up to about eight steps at Γ, and r²SCAN at one other k-point lined up the sheet and the film's middle by the potentials at their atoms. The insulator's edges are medians over 6 cells of the glass alone, which PET-MAD quenched and r²SCAN relaxed. They are from PBE0 with 1/ε∞ of exact exchange, in one snapshot of PET-MAD's zero-point and 300 K vibrations. The sheet is cut from the 2H crystal, as r²SCAN+rVV10 relaxes that. Its edges are the free sheet's in HSE06, each moved as spin–orbit coupling moves r²SCAN's. The code is our DFT code, but for the crystal, the spin–orbit shifts and the glass's ε∞, which are VASP's.", "check_against_measurements": {"summary": "This method failed its check, against 20 barriers for holes by photoemission on MoS₂ and WS₂ of one or more layers. A change of insulator was 1.31 eV off (root mean square), where 0.5 was allowed and predicting no change gives 1.28. The values were 1.0 eV off, and the worst, one each of TiO₂ and ZnO, 2.5 eV. Three changes of channel on silica were 0.95 eV off, against 0.57. Six conduction edges by internal photoemission were from 0.4 eV too low to 1.4 eV too high. These figures are from before hydrogen was tethered to the anions in the melt. The channel's gap, which the barrier for electrons subtracts, is unchecked, as are the density, the permittivity and the bonds.", "properties": {}}, "caveats": ["The barriers rest on the dipoles of the film's faces, which the potential and the assumed amount of hydrogen set, and the standard errors leave that out. The potential feels no long-range field, and nothing keeps a film unpolarised. So a stack's barriers are for the film's middle, between faces whose own can differ by 2 eV. An insulator that is grown on a sheet may meet it quite differently, and its screening of the sheet's gap isn't included.", "A stack has a gap if r²SCAN gives it over 0.3 eV at its one k-point. The others are averaged in, and the mean is unsound if they are the majority.", "By our own rule, a cell is partly crystallised if its cations' strongest Bragg peak is over half a perfect crystal's. Glassy ones have 0.15 to 0.4 of it, and some lie between.", "The hybrid's gaps of these glasses can miss those of real films by about 2 eV either way. Silica's is 9.9 eV against a measured 8.9 (Afanas'ev and Stesmans, 2000).", "The quick quench leaves defects in some films, such as molecules of water, or silicon with under four anions."], "this_stack": {"electron_barrier_ev": 3.614, "hole_barrier_ev": 1.21, "r2scan_gap_at_one_k_point_ev": 0.736}, "mean_of_all_stacks": {"electron_barrier_ev": 3.3, "hole_barrier_ev": 1.53, "percent_with_a_gap": 100.0}, "partly_crystallised": false, "strongest_bragg_peak_of_the_cations": 0.103, "closest_pair_across_without_hydrogen": {"atoms": "Te–Be", "angstrom": 2.77}, "hydrogens_on_no_anion": 0, "oxygens_with_two_or_more_hydrogens": 0, "quench_ps": 15.3, "structure_from_learned_potential": {"lattice_angstrom": [[12.271, 0.0, 0.0], [-6.135, 10.627, 0.0], [0.0, 0.0, 27.522]], "sites_fractional": [["Mo", 0.1472, 0.6374, 0.0684], ["Te", 0.8164, 0.3048, 0.0029], ["Te", 0.8152, 0.3051, 0.1333], ["Mo", 0.3129, 0.9689, 0.0675], ["Te", 0.9827, 0.6375, 0.0016], ["Te", 0.9813, 0.6375, 0.1338], ["Mo", 0.1508, 0.1389, 0.0682], ["Te", 0.8163, 0.8046, 0.0029], ["Te", 0.8165, 0.8045, 0.1328], ["Mo", 0.3168, 0.472, 0.0686], ["Te", 0.9836, 0.1384, 0.0036], ["Te", 0.9824, 0.1376, 0.1333], ["Mo", 0.4817, 0.8048, 0.0687], ["Te", 0.1498, 0.4715, 0.0037], ["Te", 0.1489, 0.4709, 0.1338], ["Mo", 0.4835, 0.3072, 0.067], ["Te", 0.1487, 0.9715, 0.0026], ["Te", 0.1489, 0.9711, 0.1335], ["Mo", 0.6489, 0.6382, 0.068], ["Te", 0.3162, 0.3057, 0.0025], ["Te", 0.3191, 0.3059, 0.1331], ["Mo", 0.8154, 0.9715, 0.0685], ["Te", 0.4819, 0.6379, 0.003], ["Te", 0.4836, 0.6388, 0.1335], ["Mo", 0.6503, 0.138, 0.0674], ["Te", 0.3145, 0.8031, 0.0029], ["Te", 0.3138, 0.8037, 0.1335], ["Mo", 0.8167, 0.472, 0.0676], ["Te", 0.4806, 0.1367, 0.0028], ["Te", 0.482, 0.1384, 0.1296], ["Mo", 0.9832, 0.8038, 0.0679], ["Te", 0.65, 0.4722, 0.0026], ["Te", 0.6504, 0.4723, 0.1327], ["Mo", 0.9823, 0.3046, 0.0686], ["Te", 0.6478, 0.9691, 0.0031], ["Te", 0.6489, 0.9729, 0.1339], ["Be", 0.8558, 0.6533, 0.7065], ["O", 0.7771, 0.6029, 0.6595], ["O", 0.306, 0.6553, 0.4108], ["O", 0.8181, 0.1526, 0.2888], ["O", 0.6193, 0.1967, 0.7291], ["O", 0.0653, 0.1368, 0.4898], ["O", 0.0123, 0.6388, 0.2748], ["O", 0.4024, 0.0861, 0.824], ["Be", 0.9612, 0.4991, 0.2738], ["Sr", 0.8753, 0.5927, 0.4333], ["Be", 0.9818, 0.6656, 0.3299], ["Sr", 0.0217, 0.0157, 0.7656], ["Be", 0.203, 0.1033, 0.3611], ["O", 0.9012, 0.5736, 0.7356], ["O", 0.057, 0.2187, 0.6445], ["O", 0.0602, 0.596, 0.4687], ["O", 0.5207, 0.0093, 0.8873], ["O", 0.1199, 0.7845, 0.348], ["Be", 0.0643, 0.0843, 0.6322], ["O", 0.006, 0.4111, 0.8863], ["Be", 0.8704, 0.2983, 0.2927], ["O", 0.2978, 0.4772, 0.3532], ["Be", 0.5025, 0.968, 0.3689], ["Be", 0.9882, 0.8197, 0.4943], ["O", 0.5681, 0.6709, 0.8607], ["O", 0.8967, 0.1137, 0.3737], ["Be", 0.1815, 0.9685, 0.6449], ["Be", 0.5061, 0.7202, 0.7213], ["O", 0.4468, 0.2836, 0.6326], ["Be", 0.4208, 0.386, 0.4647], ["O", 0.8218, 0.6133, 0.823], ["O", 0.9828, 0.1745, 0.8205], ["O", 0.2122, 0.9884, 0.7587], ["O", 0.5441, 0.6158, 0.7228], ["Be", 0.7847, 0.5111, 0.7761], ["Be", 0.2395, 0.55, 0.7571], ["Sr", 0.9847, 0.5571, 0.8309], ["O", 0.4466, 0.4657, 0.5095], ["O", 0.2479, 0.6567, 0.6423], ["O", 0.2935, 0.4887, 0.6041], ["Be", 0.3286, 0.1864, 0.6039], ["O", 0.2051, 0.1061, 0.6374], ["Be", 0.5929, 0.5677, 0.506], ["O", 0.7655, 0.3727, 0.7963], ["O", 0.1673, 0.2043, 0.2439], ["O", 0.8136, 0.0003, 0.5239], ["Be", 0.2292, 0.5269, 0.386], ["O", 0.5891, 0.2739, 0.2354], ["Sr", 0.8825, 0.3654, 0.5215], ["Sr", 0.6392, 0.1927, 0.4262], ["Sr", 0.6096, 0.8966, 0.5833], ["Sr", 0.602, 0.6263, 0.6327], ["O", 0.9825, 0.0437, 0.5821], ["Be", 0.9659, 0.1098, 0.5289], ["Be", 0.8602, 0.9209, 0.5588], ["Sr", 0.7299, 0.7261, 0.7838], ["O", 0.3374, 0.6368, 0.2621], ["Sr", 0.3996, 0.1355, 0.7025], ["O", 0.7251, 0.4008, 0.486], ["Be", 0.545, 0.4938, 0.7344], ["O", 0.5092, 0.1805, 0.3422], ["Sr", 0.2414, 0.8054, 0.5878], ["Sr", 0.2455, 0.7909, 0.2757], ["O", 0.5986, 0.4768, 0.8743], ["O", 0.9217, 0.5271, 0.3575], ["Be", 0.7801, 0.1885, 0.6069], ["O", 0.3158, 0.3427, 0.4274], ["Sr", 0.2236, 0.795, 0.4206], ["Be", 0.8878, 0.055, 0.8482], ["O", 0.8227, 0.2996, 0.353], ["Be", 0.9594, 0.8735, 0.678], ["Be", 0.1444, 0.9157, 0.3391], ["Be", 0.9773, 0.8384, 0.3853], ["O", 0.0506, 0.8477, 0.6465], ["Sr", 0.0546, 0.4367, 0.623], ["O", 0.4899, 0.3102, 0.4546], ["O", 0.5056, 0.7737, 0.6658], ["Sr", 0.198, 0.4103, 0.2762], ["Be", 0.78, 0.4098, 0.3523], ["Sr", 0.1485, 0.7829, 0.7208], ["Sr", 0.3686, 0.1956, 0.2726], ["Be", 0.508, 0.5226, 0.8559], ["Be", 0.7485, 0.5398, 0.8663], ["Sr", 0.7645, 0.9701, 0.4324], ["O", 0.8367, 0.3816, 0.2545], ["Sr", 0.2123, 0.3248, 0.539], ["O", 0.1984, 0.2254, 0.3442], ["Be", 0.3958, 0.2723, 0.4082], ["O", 0.8858, 0.7187, 0.3567], ["O", 0.7527, 0.148, 0.7957], ["Be", 0.6318, 0.3787, 0.9006], ["O", 0.9647, 0.2328, 0.5569], ["Sr", 0.3801, 0.6206, 0.4891], ["O", 0.2462, 0.4277, 0.7507], ["O", 0.1511, 0.5533, 0.7933], ["Be", 0.6356, 0.4149, 0.4475], ["O", 0.5634, 0.2406, 0.8889], ["O", 0.0342, 0.5851, 0.5665], ["Sr", 0.732, 0.3935, 0.6814], ["O", 0.6245, 0.7167, 0.4967], ["O", 0.5479, 0.8314, 0.7621], ["Be", 0.796, 0.1411, 0.3493], ["O", 0.4531, 0.3588, 0.3562], ["O", 0.7781, 0.4585, 0.9001], ["O", 0.8983, 0.13, 0.7302], ["O", 0.6485, 0.5592, 0.449], ["Be", 0.7126, 0.2414, 0.7724], ["O", 0.0183, 0.4183, 0.3004], ["O", 0.8814, 0.8165, 0.5237], ["O", 0.8192, 0.0995, 0.6372], ["Sr", 0.2784, 0.3473, 0.6709], ["Be", 0.9315, 0.114, 0.6784], ["O", 0.3029, 0.1274, 0.4033], ["O", 0.419, 0.3637, 0.7383], ["O", 0.2685, 0.0264, 0.3257], ["O", 0.3746, 0.0014, 0.2375], ["O", 0.6502, 0.0406, 0.3699], ["O", 0.2937, 0.95, 0.6532], ["Be", 0.356, 0.4189, 0.7722], ["Be", 0.0643, 0.6535, 0.5183], ["O", 0.0069, 0.8348, 0.4398], ["O", 0.8132, 0.0704, 0.8927], ["O", 0.7429, 0.8098, 0.5876], ["O", 0.6319, 0.7406, 0.3974], ["Be", 0.9752, 0.4314, 0.3562], ["O", 0.3849, 0.7313, 0.5619], ["Sr", 0.0742, 0.2567, 0.4209], ["O", 0.0902, 0.7946, 0.5201], ["Sr", 0.1557, 0.3844, 0.837], ["O", 0.3424, 0.8737, 0.7725], ["Be", 0.3191, 0.6236, 0.5995], ["O", 0.8254, 0.3271, 0.619], ["O", 0.6818, 0.4138, 0.3096], ["Sr", 0.619, 0.9066, 0.8432], ["O", 0.0827, 0.457, 0.3963], ["O", 0.1571, 0.4456, 0.4853], ["O", 0.3211, 0.1849, 0.5494], ["Be", 0.4808, 0.1061, 0.8685], ["Be", 0.7771, 0.1077, 0.522], ["Sr", 0.9004, 0.6824, 0.5887], ["O", 0.4396, 0.8833, 0.3248], ["O", 0.6594, 0.4943, 0.753], ["O", 0.3417, 0.6741, 0.7305], ["Sr", 0.2053, 0.0627, 0.4817], ["O", 0.0604, 0.9688, 0.3583], ["O", 0.3905, 0.4375, 0.8267], ["Be", 0.7301, 0.7322, 0.5384], ["Be", 0.5676, 0.326, 0.3487], ["O", 0.6935, 0.1192, 0.563], ["O", 0.8311, 0.9293, 0.823], ["Sr", 0.5873, 0.0784, 0.2808], ["Sr", 0.6661, 0.5824, 0.353], ["O", 0.4203, 0.9925, 0.4053], ["Sr", 0.6707, 0.029, 0.7127], ["O", 0.9027, 0.7926, 0.7239], ["Be", 0.3151, 0.9793, 0.79], ["Sr", 0.5515, 0.336, 0.5478], ["Be", 0.9473, 0.1512, 0.6029], ["O", 0.7896, 0.1665, 0.4724], ["Be", 0.1074, 0.5067, 0.4511], ["O", 0.6758, 0.5829, 0.5519], ["Be", 0.3158, 0.3583, 0.3666], ["Sr", 0.9816, 0.0824, 0.3037], ["Be", 0.3613, 0.7067, 0.6752], ["Be", 0.8834, 0.1613, 0.7811], ["Sr", 0.4586, 0.7089, 0.3449], ["Be", 0.7102, 0.3709, 0.2627], ["O", 0.9739, 0.0044, 0.6765], ["Be", 0.3829, 0.0775, 0.3701], ["Sr", 0.5165, 0.3088, 0.807], ["Be", 0.4067, 0.8021, 0.7614], ["Sr", 0.7774, 0.2576, 0.8767], ["Be", 0.6416, 0.6824, 0.4437], ["O", 0.679, 0.3991, 0.3936], ["H", 0.3751, 0.0032, 0.2027], ["H", 0.1475, 0.1841, 0.2101], ["H", 0.602, 0.2552, 0.2028], ["H", 0.3813, 0.6639, 0.2317], ["H", 0.6291, 0.6932, 0.8863], ["H", 0.0177, 0.4365, 0.9198], ["H", 0.5372, 0.0185, 0.9216], ["H", 0.8204, 0.0375, 0.9234]]}, "structure_after_r2scan": {"lattice_angstrom": [[12.271, 0.0, 0.0], [-6.135, 10.627, 0.0], [0.0, 0.0, 27.522]], "sites_fractional": [["Mo", 0.1527, 0.5907, 0.0684], ["Te", 0.8201, 0.2589, 0.0017], ["Te", 0.8182, 0.2564, 0.1342], ["Mo", 0.3142, 0.9189, 0.0678], ["Te", 0.985, 0.5899, 0.0028], ["Te", 0.9839, 0.5898, 0.1337], ["Mo", 0.1551, 0.0908, 0.068], ["Te", 0.8184, 0.7566, 0.0008], ["Te", 0.8186, 0.7576, 0.1339], ["Mo", 0.317, 0.4203, 0.0686], ["Te", 0.9868, 0.0907, 0.0034], ["Te", 0.9838, 0.0888, 0.1318], ["Mo", 0.4817, 0.7569, 0.068], ["Te", 0.1527, 0.4235, 0.003], ["Te", 0.1507, 0.4226, 0.1338], ["Mo", 0.4842, 0.2603, 0.0679], ["Te", 0.1508, 0.9227, 0.0021], ["Te", 0.1499, 0.9219, 0.1336], ["Mo", 0.6536, 0.5947, 0.0676], ["Te", 0.3188, 0.2573, 0.0017], ["Te", 0.3204, 0.2561, 0.1343], ["Mo", 0.8169, 0.9199, 0.0673], ["Te", 0.4824, 0.5891, 0.0031], ["Te", 0.4844, 0.5907, 0.133], ["Mo", 0.6572, 0.091, 0.0665], ["Te", 0.3159, 0.7554, 0.0018], ["Te", 0.3168, 0.7568, 0.1342], ["Mo", 0.8185, 0.4221, 0.0678], ["Te", 0.4833, 0.0906, 0.004], ["Te", 0.4885, 0.0905, 0.129], ["Mo", 0.9829, 0.7569, 0.0677], ["Te", 0.6512, 0.4251, 0.004], ["Te", 0.6541, 0.4283, 0.1325], ["Mo", 0.9839, 0.2582, 0.0679], ["Te", 0.6496, 0.9197, 0.0022], ["Te", 0.6519, 0.9233, 0.1328], ["Be", 0.8645, 0.6677, 0.7077], ["O", 0.7863, 0.6188, 0.6606], ["O", 0.2963, 0.6601, 0.4102], ["O", 0.8079, 0.1517, 0.2886], ["O", 0.6228, 0.2094, 0.7282], ["O", 0.0645, 0.1478, 0.4908], ["O", 0.0039, 0.6402, 0.2703], ["O", 0.4108, 0.0969, 0.8277], ["Be", 0.9493, 0.4993, 0.2728], ["Sr", 0.8719, 0.595, 0.4292], ["Be", 0.9714, 0.669, 0.3256], ["Sr", 0.0275, 0.0285, 0.7668], ["Be", 0.1945, 0.1044, 0.3635], ["O", 0.8993, 0.5823, 0.7385], ["O", 0.0621, 0.2331, 0.6462], ["O", 0.0557, 0.6055, 0.4668], ["O", 0.5285, 0.0179, 0.8889], ["O", 0.1091, 0.7844, 0.3457], ["Be", 0.0694, 0.099, 0.6335], ["O", 0.0102, 0.4334, 0.8864], ["Be", 0.8601, 0.2974, 0.2914], ["O", 0.2919, 0.4812, 0.3539], ["Be", 0.4962, 0.9715, 0.3722], ["Be", 0.9827, 0.8275, 0.4913], ["O", 0.5762, 0.684, 0.8602], ["O", 0.8919, 0.1211, 0.3742], ["Be", 0.1888, 0.9848, 0.6445], ["Be", 0.5112, 0.7271, 0.7179], ["O", 0.4511, 0.308, 0.633], ["Be", 0.4216, 0.3965, 0.4651], ["O", 0.8147, 0.6204, 0.8242], ["O", 0.9822, 0.1908, 0.8233], ["O", 0.2251, 0.0024, 0.7602], ["O", 0.5395, 0.6166, 0.7201], ["Be", 0.7791, 0.5184, 0.7774], ["Be", 0.2451, 0.5664, 0.7572], ["Sr", 0.9856, 0.5725, 0.8254], ["O", 0.4501, 0.479, 0.5094], ["O", 0.252, 0.6742, 0.6406], ["O", 0.2948, 0.5037, 0.6029], ["Be", 0.3333, 0.2063, 0.6049], ["O", 0.2112, 0.1222, 0.6385], ["Be", 0.5962, 0.5803, 0.5051], ["O", 0.762, 0.3801, 0.7982], ["O", 0.1641, 0.2134, 0.2437], ["O", 0.815, 0.0139, 0.5255], ["Be", 0.2218, 0.5318, 0.3849], ["O", 0.5719, 0.2687, 0.2348], ["Sr", 0.8865, 0.3795, 0.5197], ["Sr", 0.6379, 0.201, 0.4269], ["Sr", 0.6117, 0.9079, 0.5829], ["Sr", 0.6058, 0.6322, 0.631], ["O", 0.9856, 0.0579, 0.5836], ["Be", 0.9674, 0.1242, 0.5303], ["Be", 0.8635, 0.9343, 0.56], ["Sr", 0.7292, 0.7364, 0.7819], ["O", 0.3357, 0.6406, 0.2624], ["Sr", 0.4057, 0.1543, 0.7019], ["O", 0.7248, 0.4087, 0.4842], ["Be", 0.5405, 0.4958, 0.7341], ["O", 0.5012, 0.1835, 0.3455], ["Sr", 0.2453, 0.8218, 0.5852], ["Sr", 0.2389, 0.7915, 0.2769], ["O", 0.5993, 0.4849, 0.8793], ["O", 0.9126, 0.5287, 0.3521], ["Be", 0.7852, 0.2043, 0.6065], ["O", 0.3129, 0.3505, 0.429], ["Sr", 0.2173, 0.8035, 0.419], ["Be", 0.8906, 0.0669, 0.8498], ["O", 0.813, 0.3012, 0.3517], ["Be", 0.967, 0.8877, 0.6791], ["Be", 0.1349, 0.9171, 0.3385], ["Be", 0.9607, 0.8384, 0.3821], ["O", 0.0582, 0.8632, 0.6468], ["Sr", 0.0609, 0.4529, 0.6193], ["O", 0.4881, 0.3181, 0.4547], ["O", 0.5079, 0.7796, 0.6633], ["Sr", 0.1927, 0.4147, 0.2773], ["Be", 0.7706, 0.4115, 0.3495], ["Sr", 0.1695, 0.8045, 0.7189], ["Sr", 0.3586, 0.1986, 0.2767], ["Be", 0.5129, 0.5347, 0.8585], ["Be", 0.7491, 0.5489, 0.8688], ["Sr", 0.7644, 0.9772, 0.4336], ["O", 0.8235, 0.3799, 0.2531], ["Sr", 0.2149, 0.3391, 0.5376], ["O", 0.1923, 0.2279, 0.3456], ["Be", 0.3881, 0.2755, 0.4101], ["O", 0.8751, 0.7201, 0.3513], ["O", 0.7512, 0.1559, 0.7954], ["Be", 0.6374, 0.3885, 0.9043], ["O", 0.9709, 0.2492, 0.5583], ["Sr", 0.3806, 0.6315, 0.4871], ["O", 0.2504, 0.4431, 0.753], ["O", 0.1597, 0.5744, 0.7936], ["Be", 0.6334, 0.4228, 0.4464], ["O", 0.5692, 0.2493, 0.8941], ["O", 0.0407, 0.6059, 0.5648], ["Sr", 0.7392, 0.4076, 0.6812], ["O", 0.6298, 0.7302, 0.4956], ["O", 0.5584, 0.8372, 0.7592], ["Be", 0.7889, 0.1443, 0.3496], ["O", 0.4448, 0.3608, 0.3568], ["O", 0.7841, 0.4702, 0.9022], ["O", 0.9024, 0.1404, 0.732], ["O", 0.6472, 0.5675, 0.4478], ["Be", 0.7108, 0.2504, 0.7728], ["O", 0.0081, 0.4178, 0.2982], ["O", 0.8865, 0.8327, 0.5248], ["O", 0.8245, 0.1163, 0.6383], ["Sr", 0.2837, 0.3672, 0.6714], ["Be", 0.938, 0.129, 0.6799], ["O", 0.2937, 0.13, 0.4067], ["O", 0.414, 0.3663, 0.7412], ["O", 0.2623, 0.0285, 0.3296], ["O", 0.3613, 0.0019, 0.2396], ["O", 0.644, 0.0442, 0.3713], ["O", 0.3011, 0.9658, 0.6523], ["Be", 0.3559, 0.4273, 0.7746], ["Be", 0.066, 0.6695, 0.5155], ["O", 0.984, 0.8305, 0.4368], ["O", 0.8146, 0.08, 0.8941], ["O", 0.7448, 0.821, 0.588], ["O", 0.6289, 0.7482, 0.3962], ["Be", 0.9676, 0.4339, 0.3541], ["O", 0.3876, 0.7456, 0.5593], ["Sr", 0.0687, 0.2645, 0.4219], ["O", 0.0954, 0.8124, 0.515], ["Sr", 0.1589, 0.4033, 0.8386], ["O", 0.3675, 0.8982, 0.7711], ["Be", 0.3233, 0.6397, 0.5978], ["O", 0.8308, 0.3437, 0.6178], ["O", 0.6679, 0.412, 0.3076], ["Sr", 0.6225, 0.9213, 0.8398], ["O", 0.0749, 0.4629, 0.3946], ["O", 0.155, 0.4573, 0.4841], ["O", 0.3243, 0.2009, 0.5504], ["Be", 0.4894, 0.1164, 0.8721], ["Be", 0.776, 0.1191, 0.5219], ["Sr", 0.9059, 0.6985, 0.5888], ["O", 0.4296, 0.8869, 0.328], ["O", 0.6551, 0.4989, 0.7535], ["O", 0.3448, 0.6885, 0.7288], ["Sr", 0.2009, 0.0686, 0.4868], ["O", 0.0506, 0.9702, 0.3572], ["O", 0.3948, 0.4503, 0.829], ["Be", 0.7346, 0.7461, 0.5379], ["Be", 0.5594, 0.3291, 0.3496], ["O", 0.696, 0.1333, 0.5632], ["O", 0.8364, 0.9424, 0.8234], ["Sr", 0.5764, 0.0826, 0.2853], ["Sr", 0.6547, 0.584, 0.3519], ["O", 0.4166, 0.9985, 0.4091], ["Sr", 0.6764, 0.0431, 0.7116], ["O", 0.9111, 0.8069, 0.7253], ["Be", 0.3302, 0.9955, 0.7905], ["Sr", 0.5548, 0.3491, 0.5473], ["Be", 0.9529, 0.1674, 0.6043], ["O", 0.7935, 0.1789, 0.4722], ["Be", 0.107, 0.5194, 0.4493], ["O", 0.6814, 0.596, 0.5506], ["Be", 0.31, 0.3627, 0.3678], ["Sr", 0.977, 0.0892, 0.305], ["Be", 0.3647, 0.7188, 0.6734], ["Be", 0.8842, 0.1718, 0.7825], ["Sr", 0.4534, 0.715, 0.3457], ["Be", 0.6957, 0.3676, 0.2609], ["O", 0.9802, 0.0182, 0.6781], ["Be", 0.3758, 0.0811, 0.3737], ["Sr", 0.5162, 0.3194, 0.8108], ["Be", 0.4198, 0.816, 0.7591], ["Sr", 0.7853, 0.271, 0.8753], ["Be", 0.6438, 0.6928, 0.4426], ["O", 0.6744, 0.4058, 0.3921], ["H", 0.3735, 0.0113, 0.2051], ["H", 0.1398, 0.1895, 0.2104], ["H", 0.5783, 0.2354, 0.204], ["H", 0.381, 0.673, 0.2324], ["H", 0.6427, 0.7111, 0.884], ["H", 0.004, 0.4714, 0.9162], ["H", 0.5566, 0.0316, 0.9221], ["H", 0.8064, 0.0307, 0.9224]]}, "definitions": "The barrier for holes is the channel's valence edge less the insulator's, and that for electrons is the insulator's conduction edge less the channel's. By our own rule, the glass's valence edge passes over one filled level for every 20 anions, which in oxides usually puts it 0.2 to 0.7 eV under the highest, and with nitrogen can put it further. Its conduction edge passes over up to as many empty levels that are spread over fewer than ten atoms.", "run_times": ["r²SCAN and HSE06 on the channel in our DFT code, 2 runs (3 to 12 atoms): 17 to 235 s each on 16 vCPUs (AMD EPYC, Intel Xeon).", "melt, quench and vibrations of the glass with PET-MAD, 6 runs (126 atoms): 2,627 to 2,854 s each on 4 vCPUs (AMD EPYC).", "r²SCAN relaxation of the glass in our DFT code, 6 runs (126 atoms): 88 to 241 s each on 16 vCPUs (AMD EPYC).", "levels of the glass in our DFT code, once with HSE06 and twice with dielectric-dependent PBE0, 6 runs (126 atoms): 231 to 379 s each on 16 vCPUs (AMD EPYC).", "melt and quench of the film with PET-MAD, 16 runs (182 atoms): 2,975 to 3,681 s each on 4 vCPUs (AMD EPYC).", "relaxation of the sheet on the film with PET-MAD and D3, 16 runs (218 atoms): 754 to 1,053 s each on 4 vCPUs (AMD EPYC).", "r²SCAN+rVV10 relaxation of the stack in our DFT code, 16 runs (218 atoms): 121 to 629 s each on 16 vCPUs (AMD EPYC, Intel Xeon)."]}